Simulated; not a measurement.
{"formula": "LaGd3S6", "space_group": "P2_1/m", "property": "relaxed structure and formation energy", "method": {"name": "r²SCAN", "program": "dft", "known_error": "On compounds other than oxides and halides in our tests, it missed measured formation enthalpies by 0.06 eV per atom and volumes by 1.6% on average. Its competing phases and elements may have used any of our builds. Put on one zero, their energies agreed within 0.13 meV per atom in nine of ten, but about one magnetic run in fifty ended in another state."}, "notes": ["A learned potential took the relaxation's first steps, and DFT finished it. No distortion of lower symmetry was looked for, except any that an order of spins or orbitals brings, so the crystal may be unstable against one.", "The hull is built from a list of measured and predicted phases of these elements, in the same method. Most of those were relaxed by a learned potential and then loosely by DFT, which in a few left the potential's cell as it was.", "A label such as Gd1 counts that element's sites, in the structure's order.", "Our list of phases has no other structure of this formula, so none was compared.", "The gap in r²SCAN is typically 20 to 30% too narrow, by our tests.", "r²SCAN can choose the wrong magnetic order, or give one to a crystal that really has none."], "caution": "Some of these results are doubtful; see the notes after them.", "values": {"formation_energy_eV_per_atom": -2.408, "energy_above_hull_meV_per_atom": 0, "cohesive_energy_eV_per_atom": 5.78, "band_gap_eV": 1.43, "gap_is_direct": true, "least_direct_gap_eV": 1.43, "density_g_per_cm3": 5.4, "volume_Å3_per_atom": 24.71, "magnetic_order": "antiferromagnetic", "kind_of_order_is_decided_in_this_method": false, "net_moment_μB_per_formula_unit": 0.0, "dimensions_of_bonding": 3, "is_polar": false, "nearest_neighbours_Å": {"Gd–S": 2.69, "La–S": 2.95}, "neighbours": {"La": "8 S at 2.95 to 3.10 Å", "Gd1 and Gd2": "6 S at 2.69 to 2.84 Å [GdS₆ octahedron, angles 82 to 99°]", "Gd3": "7 S at 2.73 to 2.97 Å", "S1": "3 La (2 at 2.95 and 1 at 2.99 Å) and 2 Gd at 2.97 Å", "S2 and S3": "4 Gd at 2.70 to 2.91 Å", "S4": "3 Gd (2 at 2.82 and 1 at 2.89 Å) and 2 La at 3.09 Å", "S5": "3 Gd (2 at 2.69 and 1 at 2.76 Å) and 1 La at 3.02 Å", "S6": "3 Gd (1 at 2.75 and 2 at 2.84 Å) and 2 La at 3.10 Å"}, "lowest_mixture_of_other_formulas": [{"formula": "Gd2S3", "space_group": "Pnma", "share_of_atoms": 0.5, "formation_energy_eV_per_atom": -2.356, "structure_is_from": "the Materials Project"}, {"formula": "LaGdS3", "space_group": "Pnma", "share_of_atoms": 0.5, "formation_energy_eV_per_atom": -2.448, "structure_is_by_analogy": true}], "energy_above_that_mixture_meV_per_atom": -6}, "structure": {"cell": {"a": 11.19, "b": 4.057, "c": 11.482, "beta": 108.53}, "sites": [["La", "2e", 0.0499, 0.25, 0.1936], ["Gd", "2e", 0.1614, 0.25, 0.5868], ["Gd", "2e", 0.4423, 0.25, 0.3323], ["Gd", "2e", 0.68, 0.25, 0.0026], ["S", "2e", 0.1181, 0.25, 0.9623], ["S", "2e", 0.3953, 0.25, 0.5582], ["S", "2e", 0.4775, 0.25, 0.1105], ["S", "2e", 0.7337, 0.25, 0.7721], ["S", "2e", 0.805, 0.25, 0.2519], ["S", "2e", 0.9178, 0.25, 0.5941]], "relaxed_in": "r²SCAN", "before_relaxation": {"source": "a guess, made by putting other elements into another crystal's structure, and relaxing or resizing it with learned potentials", "space_group": "P2_1/m", "cell": {"a": 11.22, "b": 4.058, "c": 11.493, "beta": 108.75}, "sites": [["La", "2e", 0.0496, 0.25, 0.1938], ["Gd", "2e", 0.1612, 0.25, 0.5866], ["Gd", "2e", 0.4424, 0.25, 0.3318], ["Gd", "2e", 0.6807, 0.25, 0.0021], ["S", "2e", 0.1178, 0.25, 0.9625], ["S", "2e", 0.3946, 0.25, 0.5579], ["S", "2e", 0.4771, 0.25, 0.1103], ["S", "2e", 0.7334, 0.25, 0.7717], ["S", "2e", 0.805, 0.25, 0.2519], ["S", "2e", 0.9184, 0.25, 0.5943]]}}, "notes_on_the_results": {"notes": ["Through its 8 S, La shares faces with 2 La and 1 Gd, edges with 2 La and 6 Gd, and corners with 6 Gd. Through its 6 S, Gd1 shares edges with 3 La and 4 Gd, and corners with 2 La and 5 Gd (Gd–S–Gd 118 to 129°). Through its 6 S, Gd2 shares edges with 1 La and 6 Gd, and corners with 2 La and 4 Gd (Gd–S–Gd 118 to 140°). Through its 7 S, Gd3 shares a face with 1 La, edges with 2 La and 6 Gd, and corners with 2 La and 3 Gd.", "The formation energy is relative to double hcp La, ferromagnetic hcp Gd and orthorhombic S₈.", "The relaxed crystal is itself among the listed phases, one built by analogy with a form of LaY₃S₆.", "The magnetic order is undecided, since the lowest states are too close to rank with confidence.", "The band gap is direct, at Γ."]}, "run_times": {"relaxation_and_ground_state": ["The learned potential PET-OMat, first guess at the structure, which DFT may not use (20 atoms): 7 s on 4 vCPUs (AMD EPYC).", "r²SCAN single point, 22 runs (20 atoms, spin-polarised): from 20 s (16 k-points, light settings) to 38 s (20 k-points) on 4 vCPUs (Intel Xeon), summing to 11 min.", "r²SCAN single point, 28 runs (spin-polarised): from 7 s (40 atoms, 8 k-points, light settings) to 70 s (20 atoms, 84 k-points) on 16 vCPUs, summing to 6.7 min.", "r²SCAN relaxation (20 atoms, 20 k-points, spin-polarised, 6 steps): 14 s on 16 vCPUs (AMD EPYC).", "r²SCAN single point with band energies, 2 runs (20 atoms, 84 k-points, spin-polarised): 26 s (bands at 5 k-points) and 49 s (bands at 60 k-points) on 16 vCPUs (AMD EPYC).", "Together these used 2.9 vCPU-hours."]}}